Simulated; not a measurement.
{"formula": "Na2Cu2ZrS4", "space_group": "C2/m", "property": "surface energy and band edges", "of": {"face": "(0 0 1)", "termination": "Na, with S at 1.27 Å beneath it as cut"}, "method": {"name": "r²SCAN on a slab, with HSE06 for the band edges that are marked so", "program": "dft", "known_error": "In our tests on ten faces, ionisation energies were on average 0.4 eV off in HSE06 and 0.8 in r²SCAN, and up to 1.1 and 1.7 too low (MgO), and seven faces' affinities 0.3 and 0.4 eV off on average, and up to 0.9 and 1.2; the surface energy is untested."}, "notes": ["The cut breaks 23.5 Na–S (3.00 to 3.01 Å) bonds per nm², for the two new faces together.", "The slab is bare and stoichiometric. A learned potential (PET-OMat) chose its cut and starting positions, from which r²SCAN relaxed it, with its middle held. A reconstruction may have been missed.", "The remaining notes are on the crystal's structure and ground state.", "r²SCAN puts Cu's and Ag's filled d levels too high, so such a compound's gap is typically 0.6 to 1.1 eV too narrow, and can close."], "values": {"surface_energy_J_per_m2": 0.34, "ionisation_energy_eV": 2.64, "electron_affinity_eV": 2.53, "ionisation_energy_hse06_eV": 3.13, "electron_affinity_hse06_eV": 2.4, "gap_at_face_eV": 0.11, "tensile_surface_stress_averaged_over_directions_N_per_m": -0.2, "outer_atoms_move_out_from_slab_middle_A": {"Na": -0.48}}, "structure": {"cell": {"a": 13.676, "b": 3.728, "c": 7.068, "beta": 112.45}, "sites": [["Na", "4i", 0.138, 0, 0.5591], ["Cu", "4i", 0.32, 0, 0.0116], ["Zr", "2a", 0, 0, 0], ["S", "4i", 0.2045, 0, 0.2008], ["S", "4i", 0.4891, 0, 0.2469]], "relaxed_in": "r²SCAN", "starting_structure": "a calculated one from the Materials Project", "slab": {"atoms": 27, "thickness_A": 19.6, "surface_cell": {"a": 3.73, "b": 7.09, "gamma": 74.8}}}, "ground_state": {"method": "r²SCAN", "program": "dft", "energy_above_hull_meV_per_atom": 1, "magnetic_order": "none"}, "run_times": {"this_property": ["The learned potential PET-OMat, first guess at the structure, which DFT may not use (9 atoms): 6 s on 4 vCPUs (AMD EPYC).", "The learned potential PET-OMat, screening and relaxations of candidate slabs, 3 runs (at most 128 atoms): from 28 s (1 face) to 3.9 min (15 faces) on 16 vCPUs, summing to 4.9 min.", "r²SCAN relaxation in a fixed cell, 6 runs (cell with vacuum): from 13 s (18 atoms, 36 k-points, 4 steps) to 65 s (54 atoms, 8 k-points, 11 steps) on 16 vCPUs (AMD EPYC), summing to 3.3 min.", "r²SCAN single point, 6 runs (cell with vacuum): from 19 s (27 atoms, 32 k-points) to 87 s (81 atoms, 12 k-points) on 16 vCPUs (AMD EPYC), summing to 3.4 min.", "r²SCAN single point, 6 runs: from 46 s (9 atoms, 192 k-points) to 1.8 min (18 atoms, 32 k-points, cell with vacuum) on 4 vCPUs (Intel Xeon), summing to 7.0 min.", "r²SCAN single point with band energies, 3 runs (cell with vacuum): from 27 s (27 atoms, 32 k-points, bands at 32 k-points) to 83 s (81 atoms, 12 k-points, bands at 17 k-points) on 16 vCPUs (AMD EPYC), summing to 2.5 min.", "r²SCAN single point with band energies, 2 runs (9 atoms, 108 k-points, bands at 1 k-point): 9 to 10 s each on 4 vCPUs (AMD EPYC).", "HSE06 single point with band energies (9 atoms, 108 k-points, bands at 1 k-point): 15 s on 16 vCPUs (AMD EPYC).", "HSE06 single point (9 atoms, 108 k-points): 64 s on 16 vCPUs (AMD EPYC).", "HSE06 single point with band energies (9 atoms, 108 k-points, bands at 5 k-points): 37 s on 16 vCPUs (Intel Xeon).", "HSE06 single point, 3 runs (cell with vacuum): from 49 s (27 atoms, 15 k-points) to 2.7 min (54 atoms, 6 k-points) on 16 vCPUs (AMD EPYC), summing to 4.3 min.", "Together these used 5.9 vCPU-hours.", "These runs were for 3 cuts of its faces together."]}}